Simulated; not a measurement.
{"formula": "Cs2CaF4", "space_group": "I4/mmm", "property": "band gap", "method": {"name": "HSE06, without phonons or spin–orbit coupling, but for the values that name the coupling", "program": "dft"}, "notes": ["Coordinates of k are in the reciprocal axes of the conventional cell."], "values": {"band_gap_eV": 8.19, "gap_type": "indirect", "valence_top_at": "zone-boundary point k = (0.5, 0.5, 0)", "conduction_bottom_at": "Γ", "least_direct_gap_eV": 8.35, "least_direct_gap_at": "Γ", "band_gap_with_spin_orbit_eV": 8.18}, "structure": {"cell": {"a": 4.491, "c": 14.869}, "sites": [["Cs", "4e", 0, 0, 0.3508], ["Ca", "2a", 0, 0, 0], ["F", "4c", 0, 0.5, 0], ["F", "4e", 0, 0, 0.1513]], "relaxed_in": "r²SCAN", "starting_structure": "a calculated one from the Materials Project"}, "ground_state": {"method": "r²SCAN", "program": "dft", "energy_above_hull_meV_per_atom": 0, "band_gap_eV": 7.04, "magnetic_order": "none"}, "notes_on_the_results": {"notes": ["The gap with spin–orbit coupling is HSE06's, less the 0.01 eV that the coupling takes from the gap in r²SCAN on this structure."], "on_the_method": {"known_error": "In our tests on 19 halides to which it gave over 6 eV, HSE06 was 2 eV narrower than the measured gap on average."}}, "run_times": {"this_property": ["HSE06 single point with band energies (7 atoms, 75 k-points, bands at 5 k-points): 10 s on 16 vCPUs (AMD EPYC).", "r²SCAN+SOC single point with band energies (7 atoms, 75 k-points, with a search for the band edges over many further k-points): 8 s on 16 vCPUs (AMD EPYC).", "Together these used 4.8 vCPU-minutes.", "Of these, the runs added for a study of the band edges with spin–orbit coupling (methods run: r²SCAN+SOC) used 2.1 vCPU-minutes.", "A calculation may also rest on runs that weren't added for it."]}}